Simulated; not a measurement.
{"material": "amorphous SiO₂/largely crystalline HfO₂ with an oxide layer of 50% Sc and 50% V", "family": "dipole layers between amorphous silica and largely crystalline hafnia", "design": {"dopant": "Sc", "codopant": "V", "share": 50}, "added_cations_1e14_per_cm2": {"Sc": 3.63, "V": 3.63}, "method": "Learned potentials made this structure. NEP89 quenched the two films, and PET-MAD relaxed them, and then, with every mass set to 25 u, melted the middle of the stack at 5000 K, held it at 3200 K for 4.5 ps, cooled it to 1400 K in 9 ps and then to 100 K, and relaxed it. r²SCAN at 500 eV (PAW, Γ point, dipole correction) then relaxed it for up to 12 steps, towards 0.12 eV/Å. Atoms tagged 0 stayed where the potentials put them, and those tagged 2 moved as one body. The undoped stacks' and crystalline oxides' values were calculated beforehand in the DFT code, with the same PAW files. A threshold shift is the vacuum step of a blank, which is the same stack with a layer of HfO₂, less this stack's.", "check_against_measurements": "This method missed its check: for six elements, differences between mean shifts were 0.32 V off, where 0.25 was allowed and predicting no change gives 0.44. That supports a large change's direction, and not its size. The other quantities are unchecked. Measured with Sc alone, in other stacks: −0.05 V for a whole film of its oxide, with fixed charge taken out (Adachi et al., ECS Transactions 11(4), 157, 2007). No measured shift was compared for V.", "limits": "There is no silicon channel, gate metal or fixed charge, and the layer was put at the interface by hand. The potentials have no explicit long-range electrostatics. PET-MAD's energies favour large dipoles more than r²SCAN's do, so it probably exaggerates differences between layers. The slab's free faces can set its gap. The melt's height is fixed by an assumed volume for each oxide, which the added thickness mostly repeats.", "note": "This is one small glass. Its step scatters from glass to glass by 0.6 to 1.2 V, depending on the layer, so only the mean of many is a prediction. A state's shares are as the DFT code divides it among the atoms, and another division would give other shares.", "zero_of_the_shifts": "The blank only adds HfO₂ to HfO₂, which should shift nothing, yet its vacuum step lies 0.26 ± 0.05 V from that of the stack with no layer, for an unknown cause. So the zero of these shifts is unsure by about that much, and those from the blank were mostly more negative than the measured ones. This layer's mean shift is negative from the blank and positive from the stack with no layer, so the calculation doesn't show which way it moves a threshold.", "threshold_shift_of_all_cells_V": {"mean": -0.174, "standard_error": 0.071, "cells": 126, "mean_from_the_stack_with_no_layer": 0.092}, "r2SCAN": {"vacuum_step_hafnia_less_silica_eV": 0.463, "slab_gap_eV": 2.354, "highest_filled_state_shares": {"O": 0.95, "Si": 0.0, "Hf": 0.05, "V": 0.0, "Sc": 0.0}, "lowest_empty_state_shares": {"O": 0.26, "Si": 0.0, "Hf": 0.03, "V": 0.67, "Sc": 0.03}, "threshold_shift_V": -1.431, "largest_force_left_eV_per_angstrom": 0.095, "dopants": {"Sc": {"effective_coordination_number": 4.23, "oxygen_bond_angstrom": 2.025, "share_of_its_oxygens_on_Si": 0.39, "share_of_its_oxygens_on_Hf": 0.5}, "V": {"effective_coordination_number": 3.9, "oxygen_bond_angstrom": 1.709, "share_of_its_oxygens_on_Si": 0.0, "share_of_its_oxygens_on_Hf": 0.75}}, "Si_O_Si_bridges": 43, "oxygens_on_one_Si": 9, "O_O_bonds": 0}, "structure_from_the_learned_potentials": {"cell_angstrom": [10.5, 10.5, 30.0], "elements": "O O O Si O O Si O O Si Si Si O O Si Si O Si O Si O Si Si Si O O Si O Si O O O Si Si O O Si O O Si O O Si O O O O O O O O O O Si O Si Si O O Si O O O O O O O O Si O O O O Hf Hf O O O O O O O O Hf Hf O O Hf O O O Hf O O O O Hf Hf O O O O Hf O Hf O O O Hf O Hf Hf O O O O O Hf Hf Hf O O O Hf Hf O O Hf O Hf O O O Hf O Hf O O O O Hf O Hf O O V V O O O O O O O O Sc Sc V Sc O O O Sc O O O V O", "tags": "011011110011110001000010000011011101011110111101000011001110011110001010212112212221211212111111112222111222212212111221122122111222221121122211111111111111111111111111", "positions_angstrom": [[9.99, 1.163, 5.619], [7.578, 10.31, 13.174], [0.252, 0.488, 14.565], [6.334, 0.602, 7.408], [10.248, 8.372, 9.588], [1.889, 3.783, 12.686], [0.806, 4.169, 11.58], [10.207, 8.946, 12.221], [8.33, 4.993, 8.111], [7.31, 4.896, 9.375], [1.195, 2.606, 8.989], [4.681, 8.862, 10.116], [8.771, 10.303, 10.559], [0.67, 2.983, 10.438], [10.016, 8.405, 7.999], [2.273, 7.023, 7.229], [2.165, 5.665, 6.331], [6.822, 6.273, 11.982], [5.89, 4.426, 8.695], [10.462, 2.546, 6.408], [2.137, 4.033, 8.4], [7.879, 7.685, 6.185], [4.381, 7.622, 12.79], [8.198, 4.75, 6.494], [9.816, 9.944, 7.498], [5.176, 10.099, 6.856], [4.969, 8.501, 7.078], [7.59, 0.715, 6.39], [8.386, 3.826, 11.964], [7.008, 6.163, 10.351], [8.616, 7.689, 7.623], [2.564, 7.385, 16.242], [1.897, 7.054, 14.768], [10.203, 9.519, 10.753], [2.608, 6.528, 8.754], [7.972, 3.78, 10.381], [9.007, 10.452, 6.173], [5.36, 8.786, 13.426], [3.683, 4.474, 10.5], [7.18, 10.433, 10.348], [3.165, 1.386, 11.446], [3.49, 7.952, 6.634], [6.978, 8.802, 13.487], [1.514, 5.492, 14.79], [1.034, 10.446, 10.53], [10.065, 2.429, 19.987], [8.546, 9.016, 5.422], [8.326, 2.385, 12.684], [6.987, 0.029, 8.774], [0.841, 7.789, 7.278], [8.214, 6.169, 5.652], [1.482, 3.083, 6.047], [6.136, 9.245, 10.754], [7.073, 1.335, 12.757], [6.249, 7.796, 6.34], [5.566, 3.624, 7.296], [2.561, 5.26, 9.727], [7.54, 7.637, 12.479], [2.331, 1.508, 8.943], [2.477, 4.132, 6.815], [10.492, 2.224, 7.99], [7.402, 4.913, 12.665], [6.606, 1.205, 11.19], [3.622, 10.002, 9.726], [3.929, 8.008, 11.267], [5.664, 2.043, 7.609], [4.088, 3.887, 6.668], [4.992, 8.235, 8.667], [2.528, 0.539, 10.271], [6.736, 4.058, 6.248], [1.25, 5.439, 10.647], [9.41, 3.754, 6.064], [3.47, 0.502, 22.564], [8.91, 4.07, 20.508], [2.057, 5.758, 23.049], [4.072, 8.46, 18.139], [2.547, 2.228, 20.916], [8.678, 2.26, 24.529], [8.68, 9.256, 24.53], [5.306, 2.18, 16.88], [0.942, 0.509, 22.764], [6.193, 4.01, 22.764], [0.62, 9.26, 24.576], [2.536, 3.84, 14.881], [9.974, 0.508, 24.156], [7.462, 3.693, 15.873], [2.521, 10.221, 16.005], [2.058, 9.258, 23.05], [5.84, 7.459, 19.721], [8.679, 5.76, 24.532], [5.542, 7.29, 15.642], [2.212, 8.978, 17.61], [1.556, 2.412, 16.269], [6.918, 1.001, 18.789], [1.76, 7.593, 19.035], [2.747, 1.775, 14.133], [3.768, 7.353, 20.318], [0.513, 7.282, 20.531], [8.721, 7.503, 22.572], [3.428, 9.256, 24.522], [8.722, 0.504, 22.573], [0.619, 2.259, 24.577], [0.788, 2.24, 18.387], [2.012, 3.63, 18.81], [4.281, 6.396, 16.944], [6.194, 0.511, 22.764], [3.468, 4.006, 22.566], [0.94, 4.008, 22.761], [4.721, 7.508, 24.151], [2.144, 5.912, 20.954], [7.31, 9.26, 23.057], [2.056, 2.26, 23.049], [7.328, 9.687, 20.758], [5.867, 2.259, 24.578], [1.924, 9.142, 20.998], [7.896, 8.507, 14.828], [3.869, 5.766, 18.823], [4.721, 0.508, 24.15], [9.974, 4.008, 24.155], [7.298, 7.307, 16.453], [4.458, 0.691, 19.014], [0.943, 7.508, 22.763], [6.194, 7.51, 22.766], [3.236, 4.184, 20.323], [4.721, 4.008, 24.15], [5.868, 5.758, 24.578], [7.472, 5.498, 20.94], [6.068, 5.418, 19.57], [10.097, 5.625, 20.174], [7.308, 2.26, 23.056], [3.426, 2.257, 24.52], [3.428, 5.76, 24.521], [0.621, 5.757, 24.576], [9.973, 7.508, 24.155], [8.792, 5.93, 16.61], [5.981, 9.424, 19.383], [3.47, 7.504, 22.565], [3.921, 4.584, 16.153], [7.586, 2.416, 20.986], [8.718, 4.007, 22.573], [7.309, 5.759, 23.058], [5.868, 9.261, 24.577], [2.983, 0.295, 20.451], [0.032, 8.882, 17.146], [9.452, 0.476, 18.408], [1.739, 0.994, 15.213], [5.522, 1.945, 18.522], [4.25, 3.901, 13.808], [9.727, 8.676, 19.748], [5.102, 3.403, 19.469], [9.859, 3.38, 17.281], [5.303, 6.309, 12.527], [0.619, 7.957, 14.603], [1.798, 0.346, 18.702], [4.68, 5.609, 21.033], [9.87, 9.255, 14.066], [3.741, 3.12, 12.062], [9.343, 9.318, 18.228], [8.524, 0.853, 20.417], [4.452, 9.341, 20.675], [7.614, 8.786, 17.824], [7.765, 4.151, 18.722], [5.619, 3.249, 15.163], [3.079, 7.32, 13.66], [6.251, 5.947, 17.587], [5.951, 1.911, 13.714], [8.467, 4.296, 17.089], [9.862, 4.427, 12.19]]}, "structure_after_r2SCAN": {"cell_angstrom": [10.5, 10.5, 30.0], "elements": "O O O Si O O Si O O Si Si Si O O Si Si O Si O Si O Si Si Si O O Si O Si O O O Si Si O O Si O O Si O O Si O O O O O O O O O O Si O Si Si O O Si O O O O O O O O Si O O O O Hf Hf O O O O O O O O Hf Hf O O Hf O O O Hf O O O O Hf Hf O O O O Hf O Hf O O O Hf O Hf Hf O O O O O Hf Hf Hf O O O Hf Hf O O Hf O Hf O O O Hf O Hf O O O O Hf O Hf O O V V O O O O O O O O Sc Sc V Sc O O O Sc O O O V O", "tags": "011011110011110001000010000011011101011110111101000011001110011110001010212112212221211212111111112222111222212212111221122122111222221121122211111111111111111111111111", "positions_angstrom": [[9.99, 1.163, 5.619], [7.653, 10.253, 13.159], [0.264, 0.5, 14.648], [6.334, 0.602, 7.408], [10.248, 8.356, 9.584], [1.866, 3.831, 12.701], [0.793, 4.189, 11.583], [10.264, 8.951, 12.224], [8.33, 4.993, 8.111], [7.31, 4.896, 9.375], [1.201, 2.606, 8.994], [4.723, 8.877, 10.125], [8.81, 10.297, 10.538], [0.681, 2.99, 10.44], [10.016, 8.405, 7.999], [2.273, 7.023, 7.229], [2.165, 5.665, 6.331], [6.816, 6.233, 11.991], [5.89, 4.426, 8.695], [10.462, 2.546, 6.408], [2.137, 4.033, 8.4], [7.879, 7.685, 6.185], [4.413, 7.637, 12.81], [8.198, 4.75, 6.494], [9.816, 9.944, 7.498], [5.176, 10.099, 6.856], [4.969, 8.501, 7.078], [7.59, 0.715, 6.39], [8.378, 3.79, 11.938], [7.024, 6.154, 10.357], [8.616, 7.689, 7.623], [2.64, 7.384, 16.288], [1.96, 7.066, 14.824], [10.239, 9.506, 10.753], [2.608, 6.528, 8.754], [7.959, 3.751, 10.354], [9.007, 10.452, 6.173], [5.429, 8.766, 13.449], [3.662, 4.479, 10.517], [7.217, 10.415, 10.35], [3.132, 1.412, 11.441], [3.49, 7.952, 6.634], [7.049, 8.754, 13.523], [1.595, 5.498, 14.826], [1.073, 10.414, 10.475], [10.121, 2.464, 20.064], [8.546, 9.016, 5.422], [8.378, 2.341, 12.64], [6.987, 0.029, 8.774], [0.841, 7.789, 7.278], [8.214, 6.169, 5.652], [1.482, 3.083, 6.047], [6.205, 9.193, 10.737], [7.132, 1.282, 12.785], [6.249, 7.796, 6.34], [5.566, 3.624, 7.296], [2.551, 5.266, 9.739], [7.57, 7.56, 12.526], [2.337, 1.51, 8.924], [2.477, 4.132, 6.815], [10.492, 2.224, 7.99], [7.349, 4.836, 12.638], [6.622, 1.154, 11.227], [3.714, 10.061, 9.728], [3.953, 8.066, 11.293], [5.664, 2.043, 7.609], [4.088, 3.887, 6.668], [4.992, 8.235, 8.667], [2.556, 0.545, 10.255], [6.736, 4.058, 6.248], [1.222, 5.449, 10.624], [9.41, 3.754, 6.064], [3.508, 0.532, 22.662], [8.99, 4.114, 20.628], [2.096, 5.789, 23.147], [4.263, 8.493, 18.004], [2.575, 2.262, 20.993], [8.716, 2.29, 24.627], [8.718, 9.286, 24.628], [5.285, 2.144, 16.919], [0.98, 0.539, 22.862], [6.232, 4.04, 22.862], [0.659, 9.29, 24.674], [2.603, 3.858, 15.0], [10.012, 0.538, 24.254], [7.472, 3.689, 15.999], [2.586, 10.228, 16.009], [2.097, 9.289, 23.147], [5.882, 7.484, 19.843], [8.717, 5.79, 24.629], [5.699, 7.11, 15.576], [2.35, 8.998, 17.658], [1.639, 2.395, 16.341], [6.979, 1.046, 18.803], [1.977, 7.693, 19.178], [2.734, 1.806, 14.136], [3.858, 7.329, 20.443], [0.627, 7.323, 20.628], [8.76, 7.533, 22.67], [3.466, 9.287, 24.62], [8.76, 0.534, 22.671], [0.658, 2.29, 24.675], [0.86, 2.251, 18.492], [2.073, 3.657, 18.874], [4.399, 6.44, 17.0], [6.232, 0.541, 22.862], [3.507, 4.036, 22.664], [0.979, 4.039, 22.859], [4.76, 7.539, 24.249], [2.215, 5.92, 21.037], [7.348, 9.29, 23.155], [2.095, 2.29, 23.146], [7.342, 9.736, 20.805], [5.906, 2.289, 24.675], [1.863, 9.249, 21.114], [7.985, 8.494, 14.849], [3.963, 5.793, 18.888], [4.759, 0.538, 24.247], [10.012, 4.038, 24.253], [7.407, 7.276, 16.488], [4.517, 0.721, 19.122], [0.982, 7.538, 22.861], [6.233, 7.54, 22.864], [3.297, 4.189, 20.401], [4.76, 4.039, 24.248], [5.907, 5.789, 24.676], [7.536, 5.521, 21.031], [6.15, 5.44, 19.659], [10.186, 5.663, 20.3], [7.347, 2.29, 23.154], [3.465, 2.287, 24.617], [3.467, 5.79, 24.619], [0.66, 5.788, 24.674], [10.012, 7.538, 24.253], [8.894, 5.91, 16.663], [6.019, 9.425, 19.422], [3.509, 7.535, 22.662], [3.997, 4.596, 16.215], [7.637, 2.457, 21.067], [8.757, 4.037, 22.671], [7.347, 5.79, 23.156], [5.906, 9.291, 24.675], [2.999, 0.32, 20.55], [0.14, 8.872, 17.237], [9.542, 0.432, 18.553], [1.776, 1.004, 15.255], [5.565, 1.952, 18.57], [4.285, 3.841, 13.86], [9.758, 8.568, 19.785], [5.173, 3.424, 19.501], [9.92, 3.331, 17.336], [5.287, 6.301, 12.49], [0.681, 7.968, 14.644], [1.9, 0.362, 18.746], [4.754, 5.583, 21.12], [9.932, 9.26, 14.09], [3.683, 3.139, 12.119], [9.412, 9.284, 18.294], [8.563, 0.89, 20.505], [4.425, 9.333, 20.673], [7.68, 8.789, 17.846], [7.875, 4.214, 18.797], [5.67, 3.203, 15.235], [3.117, 7.359, 13.69], [6.345, 6.064, 17.712], [6.079, 1.847, 13.816], [8.549, 4.283, 17.166], [9.831, 4.446, 12.152]]}, "run_times": ["melt and quench of 2 cells with the learned potential PET-MAD, 64 runs (168 atoms): 1,994 to 5,073 s each on 4 vCPUs (AMD EPYC, Intel Xeon).", "r²SCAN relaxation, 128 runs (168 atoms): 128 to 999 s each on 16 vCPUs (AMD EPYC, Intel Xeon).", "HSE06 single point, 4 runs (168 atoms): 721 to 1,553 s each on 16 vCPUs (AMD EPYC, Intel Xeon)."]}